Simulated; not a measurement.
{"formula": "Cs2Ti2O5", "space_group": "C2/m", "property": "relaxed structure and formation energy", "method": {"name": "r²SCAN", "program": "dft", "known_error": "On oxides and halides in our tests, it missed measured formation enthalpies by 0.07 eV per atom and volumes by 1% on average. Its competing phases and elements may have used any of our builds. Put on one zero, their energies agreed within 0.13 meV per atom in nine of ten, but about one magnetic run in fifty ended in another state."}, "notes": ["A learned potential took the relaxation's first steps, and DFT finished it. No distortion of lower symmetry was looked for, except any that an order of spins or orbitals brings, so the crystal may be unstable against one.", "The hull is built from a list of measured and predicted phases of these elements, in the same method. Most of those were relaxed by a learned potential and then loosely by DFT, which in a few left the potential's cell as it was.", "In our tests the cohesive energies of 22 transition metals missed by 0.4 eV per atom on average, and a compound carries its elements' errors in proportion.", "A label such as O1 counts that element's sites, in the structure's order.", "The formation energy is relative to bcc Cs, ω-Ti (lower in r²SCAN than its usual form) and O₂ molecules.", "Our list of phases has no other structure of this formula, so none was compared.", "In a wide-gap oxide of Ti, V, Nb, Ta, Mo or W, the gap in r²SCAN is typically 0 to 15% below the measured edge of absorption, by our tests."], "structure": {"cell": {"a": 11.406, "b": 3.847, "c": 7.511, "beta": 101.28}, "sites": [["Cs", "4i", 0.3958, 0, 0.6508], ["Ti", "4i", 0.1466, 0, 0.9183], ["O", "2a", 0, 0, 0], ["O", "4i", 0.1189, 0, 0.6854], ["O", "4i", 0.3216, 0, 0.019]], "relaxed_in": "r²SCAN", "before_relaxation": {"source": "a calculated one, made by putting other elements into a structure from the Materials Project or the Crystallography Open Database and relaxing it with the learned potential PET-OMat", "space_group": "C2/m", "cell": {"a": 11.567, "b": 3.884, "c": 7.575, "beta": 101.41}, "sites": [["Cs", "4i", 0.3951, 0, 0.6493], ["Ti", "4i", 0.1461, 0, 0.9191], ["O", "2a", 0, 0, 0], ["O", "4i", 0.1179, 0, 0.6856], ["O", "4i", 0.3209, 0, 0.0177]]}}, "values": {"formation_energy_eV_per_atom": -2.9, "energy_above_hull_meV_per_atom": 0, "cohesive_energy_eV_per_atom": 5.67, "band_gap_eV": 3.91, "gap_is_direct": false, "least_direct_gap_eV": 3.92, "density_g_per_cm3": 4.54, "volume_Å3_per_atom": 17.96, "magnetic_order": "none", "dimensions_of_bonding": 3, "is_polar": false, "nearest_neighbours_Å": {"Ti–O": 1.72, "Cs–O": 3.05}, "neighbours": {"Cs": "8 O at 3.05 to 3.28 Å [1 more O at 3.66 Å]", "Ti": "5 O at 1.72 to 2.00 Å [TiO₅ square pyramid]", "O1": "2 Ti at 1.89 Å (180° apart) and 4 Cs at 3.28 Å", "O2": "1 Ti at 1.72 Å and 5 Cs (2 at 3.15, 2 at 3.16 and 1 at 3.22 Å)", "O3": "3 Ti (1 at 1.99 and 2 at 2.00 Å) and 1 Cs at 3.05 Å"}, "shortest_distances_of_other_pairs_Å": {"Ti–Ti": 3.1, "Cs–Cs": 3.59, "Cs–Ti": 3.7}, "lowest_mixture_of_other_formulas": [{"formula": "Cs2Ti4O9", "space_group": "C2/m", "share_of_atoms": 0.556, "formation_energy_eV_per_atom": -3.097, "structure_is_from": "the Materials Project"}, {"formula": "Cs2TiO3", "space_group": "Cmce", "share_of_atoms": 0.444, "formation_energy_eV_per_atom": -2.618, "structure_is_by_analogy": true}], "energy_above_that_mixture_meV_per_atom": -16}, "notes_on_the_results": {"notes": ["Through its 5 O, Ti shares edges with 2 Ti, and corners with 3 Ti (Ti–O–Ti 149 to 180°). That count leaves out Cs.", "The relaxed crystal is itself among the listed phases, one built by analogy with a form of K₂Ti₂O₅.", "No moments survive from a start with parallel spins.", "The band gap is indirect, from a point near k = (0.01, 0.4, 0.48) to Γ. The least direct gap lies at Γ. Here k is in the reciprocal axes of the conventional cell."]}, "run_times": {"relaxation_and_ground_state": ["The learned potential PET-MAD, first guess at the structure, which DFT may not use (9 atoms): 9 s on 4 vCPUs (AMD EPYC).", "r²SCAN single point, 2 runs (9 atoms): 11 s (60 k-points, spin-polarised) and 14 s (240 k-points) on 4 vCPUs (Intel Xeon).", "r²SCAN relaxation (9 atoms, 60 k-points, 5 steps): 11 s on 4 vCPUs (Intel Xeon Platinum 8375C).", "r²SCAN single point with band energies, 3 runs (9 atoms, 60 k-points): from 14 s (bands at 15 k-points) to 17 s (bands at 48 k-points) on 4 vCPUs (Intel Xeon), summing to 46 s.", "Together these used 6.1 vCPU-minutes."]}}